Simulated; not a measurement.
{"formula": "Hf5O2N5", "space_group": "Cm", "property": "plasma frequency and Fermi velocity", "method": {"name": "r²SCAN", "program": "The DFT code and BoltzTraP2 26.3.1", "known_error": "In our tests on 28 metals, its plasma frequencies missed the measured ones by 13% in the median and were mostly too high, most of all in the magnets Fe and FeSn, at 1.7 and 2.6 times the measured."}, "notes": ["BoltzTraP2 interpolated the bands from 450 irreducible k-points. The sums over the Fermi surface are at 300 K, without spin–orbit coupling. The plasma frequency is Drude's, unscreened. All electrons are taken to have one mean free path λ, which isn't calculated. Correlations that make electrons heavier are left out."], "caution": "The crystal's structure or ground state is in some doubt; see the notes after the results.", "values": {"plasma_frequency_eV": 2.87, "rms_fermi_velocity_1e5_m_per_s": 6.63, "resistivity_times_mean_free_path_1e-16_ohm_m2": 40.4, "lowest_plasma_frequency_eV": 1.58, "highest_plasma_frequency_eV": 4.24, "resistivity_times_mean_free_path_along_best_axis_1e-16_ohm_m2": 19.2, "resistivity_times_mean_free_path_along_worst_axis_1e-16_ohm_m2": 121}, "structure": {"cell": {"a": 10.33, "b": 3.063, "c": 9.148, "beta": 105.95}, "sites": [["Hf", "2a", 0, 0, 0], ["Hf", "2a", 0.1002, 0, 0.4252], ["Hf", "2a", 0.221, 0, 0.8384], ["Hf", "2a", 0.4163, 0, 0.6198], ["Hf", "2a", 0.8092, 0, 0.2166], ["O", "2a", 0.1573, 0, 0.2137], ["O", "2a", 0.7633, 0, 0.471], ["N", "2a", 0.0651, 0, 0.635], ["N", "2a", 0.3779, 0, 0.0693], ["N", "2a", 0.4484, 0, 0.3655], ["N", "2a", 0.6211, 0, 0.9348], ["N", "2a", 0.8515, 0, 0.7751]], "relaxed_in": "r²SCAN", "starting_structure": "a calculated one from the Materials Project"}, "ground_state": {"method": "r²SCAN", "program": "dft", "energy_above_hull_meV_per_atom": 79, "magnetic_order": "none"}, "notes_on_the_results": {"notes": ["The plasma frequency is 4.24 eV along b, 2.07 at 13° from [10−1] and 1.58 at 6° from [101], with a root mean square of 2.87. On their own k-mesh, these sums have 0.083 states per eV and atom at the Fermi level.", "The resistivity times λ is 19.2 × 10⁻¹⁶ Ω m² along b, 71.8 at 19° from [10−1] and 121 at 12° from [101], with a harmonic mean of 40.4.", "The remaining notes are on the crystal's structure and ground state.", "Another structure of this formula, one from the Materials Project in space group C2/m, lies 19 meV per atom below the crystal."]}, "run_times": {"this_property": ["r²SCAN single point with band energies, 3 runs (12 atoms, 400 k-points): from 20 s (bands at 157 k-points) to 36 s (bands at 320 k-points) on 16 vCPUs (AMD EPYC), summing to 88 s.", "BoltzTraP2, band interpolation and Boltzmann transport, 2 runs (12 atoms, 3 bands): 4 s (157 irreducible k-points) and 4 s (450 irreducible k-points) on 4 vCPUs (AMD EPYC).", "Together these used 24 vCPU-minutes."]}}